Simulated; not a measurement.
{"formula": "La6CoRhIn2", "space_group": "P-1", "property": "plasma frequency and Fermi velocity", "method": {"name": "r²SCAN", "program": "The DFT code and BoltzTraP2 26.3.1", "known_error": "In our tests on 28 metals, its plasma frequencies missed the measured ones by 13% in the median and were mostly too high, most of all in the magnets Fe and FeSn, at 1.7 and 2.6 times the measured."}, "notes": ["BoltzTraP2 interpolated the bands from 868 irreducible k-points. The sums over the Fermi surface are at 300 K, without spin–orbit coupling. The plasma frequency is Drude's, unscreened. All electrons are taken to have one mean free path λ, which isn't calculated. Correlations that make electrons heavier are left out.", "The remaining notes are on the crystal's structure and ground state.", "r²SCAN puts the magnetic metals Cr, Fe and Co too low in energy beside many of their compounds, so one that has been made can seem unstable, most of all where that element is among its competing phases."], "structure": {"cell": {"a": 7.528, "b": 7.574, "c": 7.681, "alpha": 120.26, "beta": 118.6, "gamma": 89.76}, "sites": [["La", "2i", 0.1858, 0.7036, 0.9415], ["La", "2i", 0.2523, 0.197, 0.504], ["La", "2i", 0.2938, 0.241, 0.0533], ["Co", "1a", 0, 0, 0], ["Rh", "1e", 0.5, 0.5, 0], ["In", "2i", 0.2514, 0.746, 0.5038]], "relaxed_in": "r²SCAN", "starting_structure": "a calculated one from the Alexandria database"}, "values": {"plasma_frequency_eV": 2.59, "rms_fermi_velocity_1e5_m_per_s": 3.05, "resistivity_times_mean_free_path_1e-16_ohm_m2": 24.1, "lowest_plasma_frequency_eV": 2.47, "highest_plasma_frequency_eV": 2.77, "resistivity_times_mean_free_path_along_best_axis_1e-16_ohm_m2": 21.0, "resistivity_times_mean_free_path_along_worst_axis_1e-16_ohm_m2": 26.3}, "ground_state": {"method": "r²SCAN", "program": "dft", "energy_above_hull_meV_per_atom": 65, "magnetic_order": "none"}, "notes_on_the_results": {"notes": ["The plasma frequency is 2.77 eV at 21° from the normal to the ab plane, 2.51 at 15° from [1−10] and 2.47 at 26° from [110], with a root mean square of 2.59. On their own k-mesh, these sums have 0.87 states per eV and atom at the Fermi level.", "The resistivity times λ is 21.0 × 10⁻¹⁶ Ω m² at 10° from the normal to the ab plane, 25.7 at 7° from [1−10] and 26.3 at 12° from [110], with a harmonic mean of 24.1."]}, "run_times": {"this_property": ["r²SCAN single point with band energies, 5 runs (10 atoms, 150 k-points): from 23 s (bands at 112 k-points) to 51 s (bands at 868 k-points) on 16 vCPUs (AMD EPYC), summing to 2.8 min.", "BoltzTraP2, band interpolation and Boltzmann transport, 3 runs (10 atoms, 8 bands): from 3 s (112 irreducible k-points) to 5 s (868 irreducible k-points) on 4 vCPUs (Intel Xeon), summing to 11 s.", "Together these used 45 vCPU-minutes."]}}